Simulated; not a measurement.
{"formula": "FeNi6Zn5", "space_group": "Cmmm", "property": "magnetic ground state among collinear orders", "method": {"name": "r²SCAN", "program": "dft", "known_error": "On metals of V to Ni other than oxides and halides in our tests, it told rightly whether a magnet has a net moment or is an antiferromagnet in 82 of 96, made strong magnets' net moments 14% too large on average, and gave moments to 13 of 22 that have no magnetic order. Its competing phases and elements may have used any of our builds. Put on one zero, their energies agreed within 0.13 meV per atom in nine of ten, but about one magnetic run in fifty ended in another state."}, "notes": ["The moments are spins alone, and a site's is that within a sphere whose radius is about 0.4 of its atom's shortest bond.", "A label such as Ni1 counts that element's sites, in the structure's order.", "r²SCAN puts the magnetic metals Cr, Fe and Co too low in energy beside many of their compounds, so one that has been made can seem unstable, most of all where that element is among its competing phases.", "Plain r²SCAN's moments in the antiferromagnetic metals that we tested were about right where the measured ones are large, but 1 to 2 μB too high where those are about 2 μB or less. Plain r²SCAN also gives moments, small or large, to many metals that have no magnetic order."], "caution": "Some of these results are doubtful; see the notes after them.", "values": {"magnetic_order": "antiferromagnetic", "kind_of_order_is_decided_in_this_method": true, "net_moment_μB_per_formula_unit": 0.0, "site_moments_μB": {"Fe": [3.15, -3.15], "Ni1": [0.34, -0.34], "Ni2": [0.18, -0.18]}, "list_of_orders": [{"order": "parallel spins", "energy_meV_per_magnetic_atom": 0}, {"order": "the ground state's order (spins opposed in none of the Fe–Fe pairs at 3.79 Å, all at 5.99 Å and all at 6.43 Å)", "energy_meV_per_magnetic_atom": 0.8}, {"order": "spins opposed in none of the Fe–Fe pairs at 3.79 Å, none at 5.99 Å and all at 6.43 Å", "energy_meV_per_magnetic_atom": 4.6}, {"order": "spins opposed in none of the Fe–Fe pairs at 3.79 Å, half at 5.99 Å and half at 6.43 Å", "energy_meV_per_magnetic_atom": 8.7}, {"order": "spins opposed in all of the Fe–Fe pairs at 3.79 Å, half at 5.99 Å and all at 6.43 Å", "energy_meV_per_magnetic_atom": 59}]}, "structure": {"cell": {"a": 3.79, "b": 11.356, "c": 6.434}, "sites": [["Fe", "2a", 0, 0, 0], ["Ni", "4l", 0, 0.5, 0.2445], ["Ni", "8n", 0, 0.1655, 0.2484], ["Zn", "2d", 0, 0, 0.5], ["Zn", "4i", 0, 0.3331, 0], ["Zn", "4j", 0, 0.334, 0.5]], "relaxed_in": "r²SCAN", "starting_structure": "a calculated one from the Alexandria database"}, "ground_state": {"method": "r²SCAN", "program": "dft", "energy_above_hull_meV_per_atom": 20}, "notes_on_the_results": {"notes": ["By their coarse meshes of k-points, the list's energies can be several meV off.", "The crystal's relaxation moved far from the starting structure.", "Spins are parallel out to 3.79 Å, and opposed in all of the Fe–Fe pairs at 5.99 Å and in all at 6.43 Å.", "This is the lowest state found from 13 collinear starts. The list's distances and energies, per Fe, are from rougher runs with fewer k-points, on the structure relaxed from parallel spins. With the full k-points, and relaxed only where that promised a gain, this state lies 9.0 meV per Fe below parallel spins. Relaxing this order promised next to no gain, so its structure is the one to which the parallel start relaxed. The list leaves out further states, from +40 up."]}}